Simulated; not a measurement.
{"formula": "LiSr4Si4N8F", "space_group": "P4nc", "property": "surface energy and band edges", "of": {"face": "(1 1 0)", "termination": "half a plane of N, with Si at 1.01 Å beneath it as cut"}, "method": {"name": "r²SCAN on a slab, with HSE06 for the band edges that are marked so", "program": "dft", "known_error": "In our tests on ten faces, ionisation energies were on average 0.4 eV off in HSE06 and 0.8 in r²SCAN, and up to 1.1 and 1.7 too low (MgO), and seven faces' affinities 0.3 and 0.4 eV off on average, and up to 0.9 and 1.2; the surface energy is untested."}, "notes": ["The band edges are the crystal's own, and leave out the face's states in the gap.", "The cut leaves half of one plane on each side, and a face that ends in a whole plane can have very different values.", "The cut breaks 16.6 Sr–N (2.59 to 2.98 Å) and 5.5 Si–N (1.71 Å) bonds per nm², for the two new faces together.", "The slab is bare and stoichiometric. A learned potential (PET-OMat) chose its cut and starting positions, from which r²SCAN relaxed it, with its middle held. A reconstruction may have been missed.", "The remaining notes are on the crystal's structure and ground state.", "The gap in r²SCAN is typically 20 to 30% too narrow, by our tests."], "caution": "Some of these results are doubtful; see the notes after them.", "values": {"surface_energy_J_per_m2": 1.47, "ionisation_energy_eV": 4.14, "electron_affinity_eV": 1.4, "ionisation_energy_hse06_eV": 4.64, "electron_affinity_hse06_eV": 1.11, "gap_at_face_eV": 2.29, "empty_surface_states_below_conduction_bottom_eV": 0.45, "tensile_surface_stress_averaged_over_directions_N_per_m": -0.5, "outer_atoms_move_out_from_slab_middle_A": {"N": -0.39}}, "structure": {"cell": {"a": 9.319, "c": 5.5}, "sites": [["Li", "2a", 0, 0, -0.0009], ["Sr", "8c", 0.0561, 0.2667, 0.4102], ["Si", "8c", 0.1196, 0.7702, 0.9077], ["N", "8c", 0.0644, 0.2085, 0.9142], ["N", "8c", 0.1729, 0.675, 0.6568], ["F", "2a", 0, 0, 0.371]], "relaxed_in": "r²SCAN", "starting_structure": "a calculated one from the Materials Cloud three-dimensional crystals database, as copied in the data set Massive Atomic Diversity", "slab": {"atoms": 108, "thickness_A": 19.8, "surface_cell": {"a": 5.5, "b": 13.18, "gamma": 90.0}}}, "ground_state": {"method": "r²SCAN", "program": "dft", "energy_above_hull_meV_per_atom": 0, "magnetic_order": "none"}, "notes_on_the_results": {"notes": ["Relaxing forms new Li–F bonds of 1.86 Å.", "It moves Li atoms by up to 1.2 Å, so the values are of a face that has rearranged, and may no longer end as it was cut.", "Another cut of this face gives 1.47 J/m²."]}, "run_times": {"this_property": ["The learned potential PET-OMat, first guess at the structure, which DFT may not use (36 atoms): 11 s on 4 vCPUs (AMD EPYC).", "The learned potential PET-OMat, screening and relaxations of candidate slabs, 4 runs: from 1.8 min (at most 128 atoms, 1 face) to 12 min (at most 200 atoms, 6 faces) on 16 vCPUs, summing to 24 min.", "r²SCAN single point, 20 runs: from 21 s (72 atoms, 8 k-points, cell with vacuum) to 10 min (180 atoms, 30 k-points, cell with vacuum) on 16 vCPUs (AMD EPYC), summing to 46 min.", "r²SCAN single point, 5 runs: from 22 s (72 atoms, 3 k-points, cell with vacuum) to 45 s (36 atoms, 36 k-points) on 4 vCPUs, summing to 2.4 min.", "r²SCAN relaxation in a fixed cell, 8 runs (cell with vacuum): from 30 s (72 atoms, 6 k-points, 7 steps) to 2.8 min (180 atoms, 4 k-points, 8 steps) on 16 vCPUs (AMD EPYC), summing to 9.2 min.", "r²SCAN single point with band energies, 4 runs (cell with vacuum): from 1.7 min (108 atoms, 8 k-points, bands at 18 k-points) to 7.3 min (180 atoms, 6 k-points, bands at 14 k-points) on 16 vCPUs (AMD EPYC), summing to 13 min.", "r²SCAN single point with band energies, 2 runs (36 atoms, bands at 1 k-point): 19 s (16 k-points) and 28 s (36 k-points) on 4 vCPUs (Intel Xeon).", "HSE06 single point, 5 runs: from 40 s (36 atoms, 36 k-points) to 3.0 min (108 atoms, 4 k-points, cell with vacuum) on 16 vCPUs (AMD EPYC), summing to 7.6 min.", "Together these used 27 vCPU-hours.", "These runs were for 7 cuts of its faces together."]}}